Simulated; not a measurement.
{"formula": "Gd3Cu4Ge4", "space_group": "Immm", "property": "magnetic ground state among collinear orders", "method": {"name": "r²SCAN", "program": "dft", "known_error": "On compounds whose moments are Gd's in our tests, it told rightly whether a magnet has a net moment or is an antiferromagnet in 74 of 88, and gave a net moment to 14 of the 68 antiferromagnets. Its competing phases and elements may have used one too. Put on one zero, their energies agreed within 0.13 meV per atom in nine of ten, but about one magnetic run in fifty ended in another state."}, "notes": ["The moments are spins alone, and a site's is that within a sphere whose radius is about 0.4 of its atom's shortest bond.", "A label such as Gd1 counts that element's sites, in the structure's order.", "r²SCAN can choose the wrong magnetic order in a metal."], "caution": "Some of these results are doubtful; see the notes after them.", "structure": {"cell": {"a": 4.225, "b": 6.637, "c": 13.991}, "sites": [["Gd", "2a", 0, 0, 0], ["Gd", "4j", 0.5, 0, 0.3682], ["Cu", "8l", 0, 0.3128, 0.3326], ["Ge", "4h", 0, 0.1889, 0.5], ["Ge", "4i", 0, 0, 0.2165]], "relaxed_in": "r²SCAN", "starting_structure": "a calculated one from the Materials Project"}, "values": {"magnetic_order": "antiferromagnetic", "kind_of_order_is_decided_in_this_method": false, "net_moment_μB_per_formula_unit": 0.0, "site_moments_μB": {"Gd1": [7.09, -7.09], "Gd2": [7.08, -7.08], "Ge1": [0.04, -0.04]}, "list_of_orders": [{"order": "spins opposed in all of the Gd2–Gd2 pairs at 3.69 Å, half of the Gd1–Gd2 pairs at 3.80 Å, half of the Gd2–Gd2 pairs at 5.14 Å and all of the Gd1–Gd2 pairs at 5.57 Å", "energy_meV_per_magnetic_atom": -6.9}, {"order": "spins opposed in all of the Gd2–Gd2 pairs at 3.69 Å, half of the Gd1–Gd2 pairs at 3.80 Å, half of the Gd2–Gd2 pairs at 5.14 Å and none of the Gd1–Gd2 pairs at 5.57 Å", "energy_meV_per_magnetic_atom": -6.8}, {"order": "the ground state's order (spins opposed in none of the Gd2–Gd2 pairs at 3.69 Å, none of the Gd1–Gd2 pairs at 3.80 Å, all of the Gd2–Gd2 pairs at 5.14 Å and all of the Gd1–Gd2 pairs at 5.57 Å)", "energy_meV_per_magnetic_atom": -6.2}, {"order": "parallel spins", "energy_meV_per_magnetic_atom": 0}]}, "ground_state": {"method": "r²SCAN", "program": "dft", "energy_above_hull_meV_per_atom": 0}, "notes_on_the_results": {"notes": ["By their coarse meshes of k-points, the list's energies can be several meV off.", "The magnetic order is undecided, since the lowest states are too close to rank with confidence. One of them has a net moment of 7.1 μB per formula unit, and the values are for another. Spins are parallel out to 4.23 Å, and opposed in all of the Gd2–Gd2 pairs at 5.14 Å and in all of the Gd1–Gd2 pairs at 5.57 Å. The spins form (001) layers 1.8 to 3.3 Å apart, three up and three down.", "This is the lowest state found from 12 collinear starts. The list's distances and energies, per Gd, are from rougher runs with fewer k-points, on the structure relaxed from parallel spins. With the full k-points, and relaxed only where that promised a gain, this state lies 6.4 meV per Gd below parallel spins. Relaxing this order promised next to no gain, so its structure is the one to which the parallel start relaxed. The order that is lowest in the list ends 0.5 meV per Gd above this one. The list leaves out further states, from −3.1 up."]}}